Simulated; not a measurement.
{"material": "amorphous As₂₂Se₇₈", "nominal_atomic_percent": {"As": 22.0, "Se": 78.0}, "how_its_cells_were_made": "A learned potential (a NEP) cooled 6 melts of about 100 atoms (starting temperature 1200 K) at 0.7 K/ps, under 0.3 GPa, and another, PET-MAD, annealed them. VASP, in r²SCAN+rVV10 without spin, then relaxed each glass's atoms and volume at 0 K. The melts were cooled under a load, which was chosen to bring six trial glasses near their measured densities. So fast a quench leaves more disorder than a real glass has, and the composition may really crystallise or unmix.", "cell": "Number 1 of 6. One cell's values scatter about the glass's.", "atoms_in_the_cell": {"As": 22, "Se": 78}, "structure": {"method": "A learned potential's quench, last relaxed in r²SCAN+rVV10 by our DFT code.", "cubic_cell_side_angstrom": 14.325, "positions_angstrom": {"As": [[7.75, 11.4, 7.19], [3.18, 13.7, 10.5], [6.81, 5.04, 10.01], [8.7, 7.15, 2.55], [10.49, 2.08, 12.49], [3.58, 3.61, 13.73], [1.05, 10.39, 2.99], [4.03, 3.25, 8.1], [2.88, 11.08, 6.74], [6.64, 1.65, 4.33], [14.31, 7.41, 13.66], [6.56, 7.44, 7.77], [14.26, 13.71, 7.25], [13.24, 12.92, 2.33], [13.37, 5.51, 2.01], [13.53, 8.43, 10.55], [1.9, 10.78, 12.04], [9.92, 1.43, 5.76], [6.96, 2.6, 13.71], [6.97, 5.26, 5.03], [13.7, 13.73, 10.55], [7.67, 10.28, 13.41]], "Se": [[3.27, 1.04, 7.42], [10.83, 11.67, 12.06], [14.32, 10.12, 5.18], [3.96, 8.57, 2.2], [13.56, 9.53, 12.74], [11.6, 8.0, 4.33], [3.0, 13.74, 2.34], [11.79, 4.51, 6.44], [1.64, 4.84, 6.96], [5.82, 6.8, 13.81], [2.56, 4.11, 2.83], [9.61, 6.77, 4.74], [11.68, 2.11, 2.24], [4.48, 10.11, 8.27], [9.15, 10.41, 3.93], [12.09, 1.74, 4.53], [9.84, 11.57, 1.9], [12.26, 6.1, 8.05], [8.41, 4.51, 14.05], [8.22, 7.69, 11.05], [5.25, 2.98, 1.01], [6.7, 13.57, 0.54], [8.02, 5.48, 7.96], [1.84, 11.19, 0.12], [9.54, 4.32, 12.0], [4.58, 0.96, 11.74], [1.66, 9.03, 6.41], [1.68, 8.09, 2.56], [10.95, 13.28, 3.04], [2.64, 8.45, 11.85], [6.84, 5.64, 2.63], [4.09, 11.74, 11.59], [13.12, 10.54, 2.03], [12.39, 7.33, 0.82], [10.08, 9.81, 13.24], [9.11, 12.64, 8.77], [5.28, 3.53, 5.08], [10.5, 2.82, 7.62], [4.97, 6.41, 9.31], [12.07, 12.95, 6.43], [4.5, 8.73, 14.25], [8.75, 2.84, 4.17], [10.78, 13.33, 13.74], [0.48, 2.98, 5.97], [13.54, 6.29, 11.65], [11.24, 4.38, 1.88], [3.61, 12.81, 0.25], [7.0, 0.5, 6.43], [1.19, 4.78, 9.22], [10.32, 8.42, 10.14], [10.76, 7.97, 7.89], [4.63, 12.98, 3.87], [11.1, 11.61, 8.09], [7.78, 12.85, 5.26], [7.47, 12.59, 12.82], [8.17, 1.04, 0.82], [0.05, 3.4, 13.26], [5.75, 12.09, 8.35], [4.13, 10.83, 4.68], [5.46, 7.04, 5.67], [13.78, 1.1, 8.87], [0.39, 12.11, 8.99], [12.98, 13.79, 0.06], [4.59, 5.39, 12.37], [7.39, 9.16, 3.08], [1.33, 14.09, 11.97], [6.5, 0.86, 10.44], [13.33, 6.41, 4.29], [2.83, 3.27, 10.22], [6.34, 2.71, 8.91], [10.11, 1.01, 10.51], [6.98, 9.66, 11.14], [0.67, 2.62, 2.56], [1.1, 1.81, 0.43], [2.35, 1.64, 5.35], [12.87, 2.3, 11.82], [1.52, 8.63, 9.78], [2.49, 5.26, 0.82]]}}, "density": {"method": "The volume that VASP's r²SCAN+rVV10 gave after the learned potential's quench.", "known_error": "It was about 4% under the measured density in 32 chalcogenide glasses and films.", "g_per_cm3": 4.41}, "thermal_conductivity": {"method": "Calculated by the harmonic theory of Allen and Feldman, in r²SCAN+rVV10 without spin, by our plane-wave PAW DFT code. That relaxed the cell's atoms again at its volume, to 0.003 eV/Å, and found its force constants by perturbation theory, at 300 eV and Γ. They were interpolated to 4×4×4 wavevectors, with the long-ranged forces of the Born charges. A mode's diffusivity sums its couplings to the others by the heat flux, and we gave that sum's delta function a Gaussian's standard deviation of 0.36 meV, which is four spacings of the lower half of the modes. The modes have Bose–Einstein statistics, and the structure is frozen at every temperature. Anharmonicity, the long free paths of sound waves, any electrons' heat and a film's interfaces are left out.", "known_error": "It usually reads low, and it failed its check on changes. For about 35 chalcogenide glasses and films at room temperature, it gave a median of about 0.75 of the measured value, and 0.6 to 1.15 for eight in ten. Most bulk selenides read about 0.7, as did Ge₂Sb₂Te₅, the best-measured film, while one laboratory's films and two Te-rich glasses mostly read high. It followed the changes among bulk Ge–Ga–Se glasses, but among like tellurides it did worse than assuming none. Other temperatures are unchecked, and many such glasses soften or crystallise below 600 K.", "at_300_k_w_per_m_k": 0.143, "along_x_y_and_z_at_300_k_w_per_m_k": [0.15, 0.141, 0.138], "by_temperature_w_per_m_k": {"100 K": 0.131, "150 K": 0.138, "200 K": 0.141, "250 K": 0.142, "300 K": 0.143, "400 K": 0.144, "500 K": 0.144, "600 K": 0.144}}, "dielectric_response": {"method": "Perturbation theory in r²SCAN+rVV10 by our DFT code, on one shifted k-point, with the ions' part from the harmonic modes at Γ. One soft mode can dominate that part in a cell.", "known_error": "These weren't checked against measurements, and defect levels in a quenched cell's gap can inflate them. In 99 chalcogenide cells the electronic constant was a median 6% above that of a method in VASP, and the static one 9%.", "electronic_dielectric_constant": 8.39, "static_dielectric_constant": 11.5, "mean_born_charges_e": {"As": 1.75, "Se": -0.49}}, "run_times": ["r²SCAN+rVV10 relaxation, perturbation theory with a field and Allen–Feldman sums in our DFT code (100 atoms): 1,286 s on 16 vCPUs (AMD EPYC)."]}